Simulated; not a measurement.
{"formula": "InGaP2", "space_group": "I-42d", "property": "core-level shift in X-ray photoemission", "of": {"line": "Ga 2p", "reference": "gallium, in space group 64"}, "method": {"name": "r²SCAN without spin–orbit coupling, with a core electron taken out of one atom in a supercell of 64 atoms, and the valence electrons relaxed (ΔSCF). Our own script subtracts the reference crystal's result", "program": "VASP 6.6.1, with our DFT code and pydefect 0.10.1 for a charged supercell's images", "known_error": "In our tests on 31 lines of mostly covalent crystals with a gap and no oxygen or halogen, it missed the measured shifts by 0.3 eV on average, usually too high, and by about 0.9 in diamond, AlN and ZnS, while in ionic oxides most shifts were about 1 eV too high."}, "notes": ["The hole leaves the supercell charged. The screening part includes a correction of +0.19 eV for its periodic images, with the electrons' permittivity of 9.5 to 9.7 that our DFT code gives in r²SCAN.", "Counted from the valence band's top, as the known error's measurements of such crystals are too, a shift tells as much of that top as of the atom's charge. Counted from the Fermi level, as most spectra are, the line would lie higher by up to that top's real distance from the conduction band. The top is r²SCAN's, whose error differs between kinds of state, so a small shift between two crystals with unlike tops may be the functional's.", "A positive shift is a higher binding energy than the reference's. The initial-state part is from the level's depth in the ground state, and the screening part is positive where the hole is screened less well than in the reference. Satellites, vibrations and surfaces are left out.", "The level's depth is from the crystal's own cell, and the screening part from two runs of the supercell with the same settings, with the hole and without. There the hole's atom is a species of its own, and the others may have softer PAW files.", "The reference was calculated at its measured structure.", "The remaining notes are on the crystal's structure and ground state.", "The gap in r²SCAN is typically 20 to 30% too narrow, by our tests."], "caution": "The crystal's structure or ground state is in some doubt; see the notes after the results.", "structure": {"cell": {"a": 5.69, "c": 11.279}, "sites": [["In", "4a", 0, 0, 0], ["Ga", "4b", 0, 0, 0.5], ["P", "8d", 0.2771, 0.25, 0.125]], "relaxed_in": "r²SCAN", "starting_structure": "a calculated one from the Alexandria database"}, "values": {"binding_energy_from_the_valence_band_top_eV": 1116.44, "binding_energy_shift_eV": 0.04, "initial_state_part_eV": -0.63, "screening_part_eV": 0.67, "counted_from": "the valence band's top", "reference_counted_from": "the Fermi level"}, "ground_state": {"method": "r²SCAN", "program": "our DFT code", "energy_above_hull_meV_per_atom": 12, "magnetic_order": "none"}, "notes_on_the_results": {"notes": ["The remaining notes are on the crystal's structure and ground state.", "Learned potentials relaxed some other structures of this formula and put them higher, and DFT didn't calculate them, so one may still be lower."]}, "run_times": {"this_property": ["Our DFT code, r²SCAN DFPT permittivity and Born charges with their ground state (8 atoms, 5×5×5 k-mesh, 7×7×7 k-mesh for the density and further k-points of its own for the field's response): 20 s on 16 vCPUs (AMD EPYC).", "pydefect, image-charge correction: 1 s on 4 vCPUs (Intel Xeon).", "Its runs, timed or not, include those on its reference."]}}